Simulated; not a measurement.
{"material": "amorphous Ga₀.₆Zr₀.₄O₁.₇ on 4H-SiC", "family": "amorphous insulators on GaN and silicon carbide", "design": {"channel": "4H-SiC", "host": "Ga", "guest": "Zr", "share": 0.4, "nitrogen": 0}, "what": "one cell of amorphous Ga₀.₆Zr₀.₄O₁.₇", "formula": "Ga24Zr16O68", "method": "Quenched from the melt with the learned potential PET-MAD, which also gave the vibrations, and relaxed with its cell in r²SCAN (our DFT code). The gap with vibrations is from one snapshot, so its difference from the gap at rest is noisy. A gap is at Γ. It passes over one filled level for every 20 anions, and up to as many empty ones that are spread over fewer than ten atoms. The optical permittivity is from r²SCAN in VASP.", "check_against_measurements": {"summary": "Barriers for holes were compared with 18 photoemission values from three groups, mostly of simple oxides on GaN. A change of insulator within one group's values was 0.63 eV off, against 1.03 eV for predicting no change, but among the metal oxides alone it was hardly better than predicting no change. Barriers for electrons failed the same check (1.6 eV off, no better than no change), and oxynitrides, the interface's own dipole and the other properties are unchecked.", "properties": {"barrier for holes": {"bar": "missed, with an error in a change of 0.63 eV, where 0.5 was allowed and predicting no change gives 1.03", "least_change_taken_as_resolved": "0.65 eV"}}, "failed": {"barrier for electrons": "an error in a change of 1.63 eV, against a bar of 0.50 and 1.60 for predicting no change"}}, "known_limit": "Against 12 measured cases on GaN and SiC, ten of this method's conduction edges were within about 0.8 eV, as often high as low. MgO's was about 3 eV too low, and that of an oxide of Al and Ti 1.5 eV too high. So a change in the barrier for electrons between insulators was no better than predicting none.", "caveats": ["By our own rule, a cell is partly crystallised if its cations' strongest Bragg peak is over half a perfect crystal's. Glassy ones have 0.15 to 0.4 of it, and some lie between.", "The hybrid's gaps of these glasses can miss those of real films by about 2 eV either way. Silica's is 9.9 eV against a measured 8.9 (Afanas'ev and Stesmans, 2000), and MgO's barriers on GaN are 2.3 eV for holes and 0.1 for electrons, against a measured 1.2 and 2.8 (Supardan and colleagues, 2019)."], "quench_ps": 14.7, "partly_crystallised": false, "density_g_cm3": 5.228, "optical_permittivity_zz": 4.002, "gap_ev": {"r2scan": 3.732, "hse06": 4.844, "dielectric_dependent_pbe0": 5.587, "dielectric_dependent_pbe0_with_vibrations": 5.158}, "cations": {"Ga": {"anions_around": 4.625, "median_bond_angstrom": 1.9}, "Zr": {"anions_around": 6.062, "median_bond_angstrom": 2.113}}, "largest_force_left_ev_angstrom": 0.042, "structure_from_learned_potential": {"lattice_angstrom": [[11.054, 0.0, 0.0], [0.0, 11.054, 0.0], [0.0, 0.0, 11.054]], "sites_fractional": [["Zr", 0.5614, 0.7721, 0.4506], ["Ga", 0.7453, 0.84, 0.9522], ["Zr", 0.9745, 0.7779, 0.8201], ["O", 0.0485, 0.4073, 0.3588], ["Ga", 0.188, 0.801, 0.4121], ["O", 0.895, 0.2731, 0.4794], ["Ga", 0.9104, 0.2983, 0.3053], ["Zr", 0.4421, 0.1985, 0.0276], ["O", 0.5743, 0.1442, 0.409], ["O", 0.9992, 0.1542, 0.2474], ["O", 0.1551, 0.3996, 0.8485], ["Zr", 0.512, 0.2777, 0.5244], ["O", 0.4991, 0.7703, 0.6341], ["O", 0.3434, 0.8369, 0.808], ["O", 0.1583, 0.3305, 0.5572], ["O", 0.1371, 0.0739, 0.0561], ["Zr", 0.2404, 0.2147, 0.6917], ["O", 0.7096, 0.8213, 0.1125], ["Ga", 0.3255, 0.8748, 0.1776], ["Zr", 0.9301, 0.5817, 0.3343], ["Ga", 0.1558, 0.2068, 0.1624], ["Ga", 0.9702, 0.0606, 0.0945], ["O", 0.9221, 0.9164, 0.1349], ["O", 0.4896, 0.86, 0.1726], ["Zr", 0.7629, 0.4544, 0.7499], ["O", 0.2651, 0.7972, 0.5594], ["O", 0.3424, 0.2328, 0.8476], ["Ga", 0.0287, 0.054, 0.3885], ["Ga", 0.1894, 0.6061, 0.1948], ["O", 0.3854, 0.3363, 0.6491], ["O", 0.5608, 0.148, 0.1652], ["O", 0.4691, 0.6378, 0.0505], ["O", 0.6801, 0.0028, 0.9467], ["O", 0.8189, 0.2189, 0.7976], ["O", 0.6943, 0.5807, 0.0888], ["Zr", 0.8672, 0.5567, 0.0627], ["O", 0.787, 0.0572, 0.5715], ["Ga", 0.5308, 0.9574, 0.8746], ["O", 0.9768, 0.8158, 0.6238], ["Ga", 0.5589, 0.4912, 0.032], ["Zr", 0.9851, 0.2936, 0.8946], ["O", 0.1541, 0.6865, 0.8533], ["O", 0.7107, 0.8118, 0.5525], ["O", 0.9366, 0.3684, 0.6937], ["O", 0.5449, 0.397, 0.1781], ["Zr", 0.4647, 0.4938, 0.3259], ["Ga", 0.8528, 0.8983, 0.5512], ["O", 0.238, 0.5613, 0.0423], ["O", 0.6035, 0.3861, 0.4033], ["O", 0.0819, 0.3253, 0.0571], ["O", 0.5581, 0.6576, 0.2991], ["Ga", 0.5849, 0.7192, 0.1434], ["O", 0.2628, 0.8326, 0.0313], ["O", 0.0565, 0.9257, 0.8746], ["O", 0.3837, 0.3477, 0.4145], ["O", 0.3602, 0.0307, 0.2421], ["O", 0.2739, 0.4986, 0.2935], ["O", 0.6698, 0.9381, 0.3283], ["O", 0.8752, 0.4444, 0.921], ["O", 0.5897, 0.7962, 0.8751], ["O", 0.9652, 0.6031, 0.7408], ["Ga", 0.1177, 0.5423, 0.7787], ["O", 0.915, 0.5379, 0.5148], ["O", 0.419, 0.4022, 0.9742], ["Ga", 0.2946, 0.0797, 0.3871], ["Ga", 0.24, 0.3978, 0.0029], ["Ga", 0.5323, 0.0043, 0.2522], ["O", 0.2991, 0.2757, 0.1114], ["O", 0.1686, 0.962, 0.3718], ["O", 0.064, 0.6942, 0.4178], ["O", 0.6286, 0.4633, 0.8788], ["O", 0.6223, 0.3473, 0.6667], ["O", 0.2557, 0.7497, 0.2659], ["Ga", 0.6228, 0.2724, 0.2698], ["Zr", 0.4813, 0.3674, 0.8024], ["Ga", 0.7334, 0.1542, 0.9218], ["Zr", 0.2247, 0.9699, 0.904], ["O", 0.7715, 0.1975, 0.2908], ["O", 0.5834, 0.2326, 0.9147], ["O", 0.1707, 0.576, 0.6195], ["O", 0.8817, 0.1746, 0.0114], ["O", 0.8775, 0.7121, 0.9652], ["O", 0.0455, 0.0869, 0.5487], ["O", 0.4088, 0.0275, 0.9702], ["O", 0.3504, 0.1208, 0.5389], ["O", 0.023, 0.6084, 0.1733], ["Ga", 0.0183, 0.6572, 0.5799], ["Ga", 0.0034, 0.3952, 0.5353], ["Ga", 0.214, 0.3631, 0.3942], ["Zr", 0.3482, 0.645, 0.6268], ["O", 0.3869, 0.5654, 0.7879], ["O", 0.2022, 0.2065, 0.3282], ["O", 0.4472, 0.5992, 0.4857], ["O", 0.708, 0.6067, 0.6964], ["O", 0.4501, 0.9083, 0.4456], ["O", 0.2543, 0.0332, 0.7313], ["Ga", 0.6603, 0.7635, 0.7177], ["Ga", 0.7351, 0.0776, 0.4095], ["O", 0.0669, 0.1857, 0.7704], ["O", 0.5229, 0.0126, 0.719], ["Ga", 0.8113, 0.865, 0.2441], ["Zr", 0.9184, 0.1778, 0.6388], ["Zr", 0.3869, 0.9408, 0.633], ["Zr", 0.3323, 0.6888, 0.9263], ["O", 0.8894, 0.9558, 0.389], ["O", 0.8175, 0.7132, 0.3116], ["O", 0.8016, 0.8471, 0.787], ["O", 0.8529, 0.441, 0.2289]]}, "structure_after_r2scan": {"lattice_angstrom": [[10.78, 0.148, -0.129], [0.148, 11.092, 0.045], [-0.129, 0.045, 11.216]], "sites_fractional": [["Zr", 0.5549, 0.7708, 0.4526], ["Ga", 0.7446, 0.834, 0.9557], ["Zr", 0.9705, 0.7772, 0.8182], ["O", 0.0498, 0.4067, 0.3624], ["Ga", 0.1886, 0.7989, 0.4127], ["O", 0.8947, 0.2749, 0.4789], ["Ga", 0.9109, 0.2983, 0.3089], ["Zr", 0.4454, 0.2043, 0.0105], ["O", 0.5723, 0.1634, 0.4101], ["O", 0.0068, 0.1552, 0.2561], ["O", 0.1514, 0.3999, 0.857], ["Zr", 0.5308, 0.3023, 0.5223], ["O", 0.4894, 0.7615, 0.6356], ["O", 0.3502, 0.8426, 0.8267], ["O", 0.1613, 0.3235, 0.5551], ["O", 0.1363, 0.077, 0.0583], ["Zr", 0.2499, 0.2097, 0.6846], ["O", 0.7221, 0.8148, 0.1171], ["Ga", 0.3223, 0.8701, 0.1731], ["Zr", 0.9227, 0.5819, 0.3365], ["Ga", 0.1643, 0.2063, 0.1662], ["Ga", 0.9703, 0.0603, 0.1089], ["O", 0.9391, 0.9155, 0.1605], ["O", 0.4888, 0.8593, 0.134], ["Zr", 0.7719, 0.4761, 0.7508], ["O", 0.2564, 0.7887, 0.5666], ["O", 0.3586, 0.2348, 0.8342], ["Ga", 0.03, 0.0509, 0.3948], ["Ga", 0.1856, 0.6127, 0.1919], ["O", 0.3946, 0.3449, 0.6428], ["O", 0.5611, 0.1522, 0.1552], ["O", 0.4643, 0.6315, 0.056], ["O", 0.6709, 0.9964, 0.9555], ["O", 0.8332, 0.1934, 0.8012], ["O", 0.6979, 0.5789, 0.0894], ["Zr", 0.8741, 0.5477, 0.0615], ["O", 0.7817, 0.0648, 0.5687], ["Ga", 0.5149, 0.9403, 0.884], ["O", 0.9709, 0.8129, 0.6264], ["Ga", 0.5613, 0.4891, 0.0293], ["Zr", 0.9874, 0.2831, 0.8973], ["O", 0.156, 0.6869, 0.839], ["O", 0.6996, 0.8258, 0.5543], ["O", 0.9325, 0.3648, 0.6923], ["O", 0.5441, 0.4003, 0.1762], ["Zr", 0.4633, 0.5039, 0.3164], ["Ga", 0.8464, 0.9045, 0.5541], ["O", 0.2253, 0.5676, 0.0395], ["O", 0.6125, 0.4025, 0.3963], ["O", 0.0778, 0.3269, 0.064], ["O", 0.549, 0.6714, 0.2944], ["Ga", 0.5901, 0.7161, 0.1395], ["O", 0.2496, 0.8289, 0.0315], ["O", 0.045, 0.9259, 0.8758], ["O", 0.3892, 0.3637, 0.4156], ["O", 0.366, 0.018, 0.2399], ["O", 0.2712, 0.4979, 0.2833], ["O", 0.6617, 0.946, 0.3182], ["O", 0.8801, 0.4391, 0.9197], ["O", 0.5906, 0.7833, 0.8847], ["O", 0.9547, 0.5993, 0.7408], ["Ga", 0.1134, 0.5378, 0.7789], ["O", 0.9115, 0.5382, 0.5144], ["O", 0.4181, 0.4051, 0.9675], ["Ga", 0.3149, 0.0651, 0.3897], ["Ga", 0.2353, 0.4039, 0.009], ["Ga", 0.5389, 0.9982, 0.209], ["O", 0.3035, 0.2749, 0.1029], ["O", 0.174, 0.9606, 0.3761], ["O", 0.0628, 0.6928, 0.4186], ["O", 0.6312, 0.4766, 0.8767], ["O", 0.637, 0.363, 0.6673], ["O", 0.2571, 0.7494, 0.2669], ["Ga", 0.6172, 0.2732, 0.2678], ["Zr", 0.4875, 0.3773, 0.7979], ["Ga", 0.7361, 0.1414, 0.9208], ["Zr", 0.2155, 0.9727, 0.9097], ["O", 0.7713, 0.1984, 0.2891], ["O", 0.5961, 0.2419, 0.9116], ["O", 0.1637, 0.566, 0.6207], ["O", 0.88, 0.1695, 0.0182], ["O", 0.8798, 0.7048, 0.9616], ["O", 0.0459, 0.0807, 0.5532], ["O", 0.4008, 0.0334, 0.9715], ["O", 0.347, 0.1104, 0.5468], ["O", 0.0149, 0.6144, 0.1784], ["Ga", 0.0138, 0.6571, 0.5783], ["Ga", 0.0033, 0.3943, 0.5369], ["Ga", 0.2179, 0.3583, 0.3933], ["Zr", 0.3459, 0.632, 0.621], ["O", 0.3874, 0.5666, 0.7857], ["O", 0.2265, 0.2036, 0.3256], ["O", 0.4468, 0.6028, 0.4782], ["O", 0.7034, 0.6222, 0.6901], ["O", 0.4337, 0.9053, 0.4502], ["O", 0.2551, 0.0305, 0.7396], ["Ga", 0.65, 0.7776, 0.7198], ["Ga", 0.7283, 0.0798, 0.4055], ["O", 0.0783, 0.1879, 0.7712], ["O", 0.53, 0.9807, 0.7253], ["Ga", 0.8145, 0.8641, 0.2527], ["Zr", 0.919, 0.1782, 0.6393], ["Zr", 0.3795, 0.9338, 0.6387], ["Zr", 0.3315, 0.6878, 0.9262], ["O", 0.8858, 0.9571, 0.395], ["O", 0.8063, 0.7175, 0.3304], ["O", 0.7956, 0.8524, 0.7903], ["O", 0.8536, 0.4416, 0.2289]]}, "run_times": ["r²SCAN and HSE06 on the channel's crystal in our DFT code (8 atoms): 8 s on 16 vCPUs (Intel Xeon).", "melt, quench and vibrations of the glass with PET-MAD, 6 runs (108 atoms): 845 to 2,530 s each on 4 vCPUs (AMD EPYC, Intel Xeon).", "r²SCAN relaxation of the glass in our DFT code, 6 runs (108 atoms): 100 to 278 s each on 16 vCPUs (AMD EPYC, Intel Xeon).", "levels of the glass in our DFT code, once with HSE06 and twice with dielectric-dependent PBE0, 6 runs (108 atoms): 224 to 487 s each on 16 vCPUs (AMD EPYC, Intel Xeon).", "melt and quench of the insulator on the channel with PET-MAD, 10 runs (288 atoms): 808 to 1,857 s each on 16 vCPUs (AMD EPYC, Intel Xeon).", "r²SCAN relaxation of the stack in our DFT code, 10 runs (384 atoms): 183 to 539 s each on 16 vCPUs (AMD EPYC, Intel Xeon)."]}